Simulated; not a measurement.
{"title": "Na dissolved in orthorhombic MoN", "series": ["Guests in orthorhombic MoN, between the sites", "Guests in orthorhombic MoN, on the Mo site", "Na in conducting nitrides, between the sites", "Na in conducting nitrides, on a metal's site"], "method": "Plane-wave PAW DFT in our DFT code, in a neutral periodic cell of the ideal crystal, of fixed size, at 0 K, with no zero-point energy or spin–orbit coupling. The learned potential PET-OMat-S 1.0 proposed starting structures, and gives none of the values. r²SCAN relaxed them with quicker settings: a 2×2×2 k-mesh, a smearing of 0.2 eV, coarser grids, larger cores for a host's late metals, and plane waves that fade out around 390 eV. r²SCAN's energies are single points at those structures, on a 7×7×6 mesh (interpolated from a coarser one) with that cutoff at 510 eV and a search for lower electronic and magnetic states, and are extrapolated from a smearing of 0.1 eV to none. PBEsol, RPBE and optB86b-vdW gave single points on the coarse mesh, with spin only where r²SCAN has moments and with those structures stretched to each one's own lattice, and take r²SCAN's correction for the mesh.", "definitions": "A solution energy is that of putting one guest atom in the crystal, and is positive where that costs energy. The guest comes from body-centred cubic Na. A removed host atom goes to a reservoir at either of two limits. Each is where the host meets that pure element (body-centred cubic Mo; N₂ gas) or, if that comes first, where the other element's vacancies cost nothing. Each method has its own limits, which are named as in r²SCAN. These are outer bounds, which ignore antisites, the host's other compounds and any that the guest would form. A relaxation volume is by how much the defect would swell the crystal at a fixed shape (which the bulk modulus also assumes), from the cell's pressure. The strain energy is roughly what that swelling would take off the solution energy, and hasn't been taken off. A route's highest saddle includes the making of any vacancy, and so is its activation energy in equilibrium, along its easiest direction. Routes and sites that aren't listed aren't compared, and may be lower.", "known_errors": "These solution energies haven't been checked against measurements. Interstitials' barriers in compounds haven't been checked against measurements. In compounds, activation energies were on average 51% off the measured ones, and 9 of 10 were too high. That misses our mark for the values. In tests, a final mesh 1.6 times as dense moved 9 solution energies by 0.03 eV on average (0.9% of their size, and 0.06 eV at most). Cells of twice the size moved 15 solution energies by 0.05 eV on average (1.4% of their size, and 0.19 eV at most). VASP in our DFT code's place moved 9 solution energies by 0.01 eV on average (0.3% of their size, and 0.03 eV at most).", "doubts": ["Some of these results are doubtful; see the notes after them."], "host": {"name": "orthorhombic MoN", "structure": "MnP type, a distortion of the NiAs stacking, as a model of the hexagonal δ phase, which is unstable at 0 K in r²SCAN", "space_group": "Pnma (62)", "r²SCAN lattice constants, Å": [5.619, 2.854, 5.016], "r²SCAN bulk modulus, GPa": 355, "supercell": "96 sites, at least 10.24 Å from their images", "formation energy, eV per atom": {"r²SCAN": -0.51, "PBEsol": -0.61, "RPBE": -0.22, "optB86b-vdW": -0.59}, "r²SCAN mean Bader charges, e": {"Mo": 1.48, "N": -1.48}, "r²SCAN chemical potentials, in eV from the pure elements'": {"Mo-rich": {"Mo": 0.0, "N": -1.03}, "N-rich": {"Mo": -1.03, "N": 0.0}}}, "sites": {"on the Mo site": {"solution energy, eV": {"against pure Mo": {"r²SCAN": 0.76, "PBEsol": 1.02, "RPBE": 0.82, "optB86b-vdW": 0.86}, "Mo-rich": {"r²SCAN": 0.76, "PBEsol": 1.02, "RPBE": 0.82, "optB86b-vdW": 0.86}, "N-rich": {"r²SCAN": -0.26, "PBEsol": -0.05, "RPBE": 0.38, "optB86b-vdW": -0.21}}, "agreement": "r²SCAN, PBEsol, RPBE and optB86b-vdW put its value against pure Mo from 0.76 to 1.02 eV, a spread of 34% of r²SCAN's value.", "in r²SCAN": {"guest's nearest atoms' distances, Å": {"N": [2.2, 2.22, 2.24, 2.25, 2.26, 2.31], "Mo": [2.75, 2.78]}, "guest's Bader charge, e": 0.81, "guest's Bader volume, Å³": 5.8, "guest's moment, μB": 0.0, "relaxation volume, Å³": 0.3, "those distances in the perfect crystal, Å": {"N": [2.15, 2.18, 2.18, 2.18, 2.18, 2.22], "Mo": [2.65, 2.65]}, "guest's distance from the site, Å": 0.15, "largest move of a host atom, Å": 0.16, "strain energy of the fixed cell, eV": 0.0, "atoms around the guest (x y z from it, Å)": "N 1.39 -1.48 -0.86; N 1.42 1.48 -0.83; N -1.37 0.01 -1.77; N -1.44 1.46 0.90; N -1.47 -1.47 0.89; N 1.53 -0.01 1.73; Mo -2.75 0.02 -0.13; Mo 2.77 -0.04 -0.13; Mo 0.04 -1.53 2.44; Mo 0.05 1.53 2.44; Mo 0.04 -2.91 0.14; Mo 0.04 2.91 0.14; Mo 0.06 1.50 -2.62; Mo 0.06 -1.48 -2.65"}}, "added, as an interstitial": {"solution energy, eV": {"r²SCAN": 8.17, "PBEsol": 8.38, "RPBE": 7.79, "optB86b-vdW": 8.08}, "agreement": "r²SCAN, PBEsol, RPBE and optB86b-vdW put it from 7.79 to 8.38 eV, a spread of 7% of r²SCAN's value.", "in r²SCAN": {"form": "The guest is on a site of Mo, 0.44 Å from its centre. An atom of Mo (2.3 Å from the guest) lies off the sites, 1.91 Å from an atom of N.", "guest's nearest atoms' distances, Å": {"N": [2.1, 2.1, 2.16, 2.46, 2.49, 2.5], "Mo": [2.32, 2.68]}, "guest's Bader charge, e": 0.8, "guest's Bader volume, Å³": 5.7, "guest's moment, μB": 0.0, "relaxation volume, Å³": 21.6, "atoms around the guest (x y z from it, Å)": "N 1.34 1.51 0.57; N 1.35 -1.51 0.56; N -1.51 0.00 1.54; Mo -1.26 -0.01 -1.96; N 1.40 0.00 -2.03; N -1.53 1.66 -1.05; N -1.55 -1.66 -1.03; Mo 2.67 0.02 -0.17; Mo -0.04 -1.51 2.36; Mo -0.03 1.51 2.38; Mo -2.95 0.00 -0.04; Mo -0.03 2.97 -0.39; Mo -0.03 -2.97 -0.38; N 1.38 -0.02 2.99; Mo 0.12 1.73 -2.94; Mo 0.16 -1.73 -2.97; N -1.35 2.88 1.34; N -1.35 -2.88 1.34", "strain energy of the fixed cell, eV": 0.54}}}, "compared": {"Mo-rich": {"lowest of these sites": {"r²SCAN": "Mo site", "PBEsol": "Mo site", "RPBE": "Mo site", "optB86b-vdW": "Mo site"}, "each route's highest saddle over the guest on its lowest site, eV": {"as an interstitial": {"r²SCAN": 8.93, "PBEsol": 9.44, "RPBE": 8.97, "optB86b-vdW": 9.13}, "by Mo vacancies": {"r²SCAN": 3.58, "PBEsol": 3.92, "RPBE": 2.96, "optB86b-vdW": 3.79}}, "lowest of these routes": {"r²SCAN": "by Mo vacancies", "PBEsol": "by Mo vacancies", "RPBE": "by Mo vacancies", "optB86b-vdW": "by Mo vacancies"}}, "N-rich": {"lowest of these sites": {"r²SCAN": "Mo site", "PBEsol": "Mo site", "RPBE": "Mo site", "optB86b-vdW": "Mo site"}, "each route's highest saddle over the guest on its lowest site, or in a pair with a vacancy where that lies lower, eV": {"as an interstitial": {"r²SCAN": 10.17, "PBEsol": 10.61, "RPBE": 9.57, "optB86b-vdW": 10.32}, "by Mo vacancies": {"r²SCAN": 2.77, "PBEsol": 2.94, "RPBE": 2.68, "optB86b-vdW": 2.83}}, "such a pair's depth under the lowest site, with its vacancy paid for and with no clusters, eV": {"on Mo sites": {"r²SCAN": 0.21, "PBEsol": 0.09, "RPBE": 0.16, "optB86b-vdW": 0.11}}, "lowest of these routes": {"r²SCAN": "by Mo vacancies", "PBEsol": "by Mo vacancies", "RPBE": "by Mo vacancies", "optB86b-vdW": "by Mo vacancies"}}}, "notes_on_the_results": {"doubts": ["With the quicker settings the perfect supercell distorts by itself, and gains 0.07 eV. Its defects may distort it differently, so their energies are uncertain by about that much.", "The route as an interstitial has doubts, which its own record lists.", "The route by Mo vacancies has doubts, which its own record lists."]}, "run_times": ["r²SCAN relaxation of the perfect supercell, in our DFT code (96 atoms): 48 s on 16 vCPUs (AMD EPYC).", "r²SCAN single points at the full cutoff, on the fine mesh with a search for lower electronic states, and on the coarse mesh, in our DFT code (96 atoms): 607 s on 16 vCPUs (AMD EPYC).", "single points in PBEsol, RPBE, optB86b-vdW, in our DFT code (96 atoms): 63 s on 8 vCPUs (AMD EPYC).", "relaxations of a reference crystal or molecule in each functional, in our DFT code, 8 runs (1 to 8 atoms): 6 to 66 s each on 8 vCPUs (AMD EPYC).", "a search for single sites' forms with the learned potential PET-OMat-S 1.0, which only proposes structures (96 atoms): 35 s on 4 vCPUs (Intel Xeon).", "r²SCAN relaxations of one site, in our DFT code (96 atoms): 119 s on 8 vCPUs (AMD EPYC 9755).", "r²SCAN single points at the full cutoff, on the fine mesh with a search for lower electronic states, and on the coarse mesh, in our DFT code, 7 runs (96 to 97 atoms): 30 to 42 s each on one H100.", "single points in PBEsol, RPBE, optB86b-vdW, in our DFT code, 2 runs (96 to 97 atoms): 14 to 39 s each on one H100.", "a search for forms and paths with the learned potential PET-OMat-S 1.0, which only proposes structures (97 atoms): 1,034 s on 8 vCPUs (AMD EPYC).", "a stretch of the search for the lowest path, which is many r²SCAN relaxations and elastic bands, in our DFT code (97 atoms): 598 s on one H100."]}